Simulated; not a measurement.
{"formula": "Pt6Cu5In", "space_group": "P2/m", "property": "optical response and colour of a metal", "method": {"name": "r²SCAN", "program": "dft", "known_error": "In our tests on 21 metals, its reflectance near 633 nm missed the measured one by 4 percentage points in the median, but by 19 to 28 in copper, TiN and AuAl₂, and in an earlier test by 38 in VN."}, "notes": ["The spectrum is that of independent particles, without local fields or spin–orbit coupling. The free electrons' damping isn't calculated, but taken as 0.1 eV. The transitions between bands are smeared by 0.1 eV, and their lifetimes, which would smooth peaks and dips, are left out.", "A reflectance is a flat surface's at normal incidence, and the colour is that of its mirror reflection in daylight. They and ε are means over polarisations. The film is free-standing and has that mean ε, and the sunlight is AM1.5G. The sphere is far smaller than the wavelength, and a value for a range is a mean over photon energy.", "r²SCAN puts the filled d bands of Cu too high, so any transitions from them begin too low, in a true metal by some tenths of an eV.", "The lowest plasmon is taken as the first energy at which ε₁ rises through zero with an ε₂ under 2, or under 5 if that zero is sharp."], "values": {"unscreened_plasma_energy_of_free_electrons_eV": 6.12, "least_unscreened_plasma_energy_over_polarisations_eV": 5.88, "polarisation_of_plasmon_and_onset": "none, as they are those of the mean ε", "lowest_plasmon_eV": null, "interband_onset_eV": null, "reflectance_percent": {"450 nm": 55, "550 nm": 56, "633 nm": 60, "650 nm": 61}, "permittivity_at_633_nm": {"ε1": -6.7, "ε2": 16}, "interband_ε2": {"0.5 eV": 53, "0.75 eV": 37, "1 eV": 30, "1.25 eV": 26, "1.5 eV": 21, "2 eV": 15, "3 eV": 13, "5 eV": 5.3}, "plasmonic_quality_−ε1/ε2_at_633_nm": 0.43, "colour_CIELAB": {"L*": 80, "a*": 3, "b*": 1, "C*": 3}, "sunlight_absorbed_by_an_opaque_piece_percent": 33, "daylight_through_a_10_nm_film_percent": 27, "width_of_hyperbolic_range_eV": 0.0, "absorption_of_a_small_sphere_in_water_um2_per_um3": {"400 to 700 nm": 17, "700 to 1350 nm": 4.7}, "mean_interband_ε2_from_800_to_2500_nm": 31}, "structure": {"cell": {"a": 4.561, "b": 5.614, "c": 6.646, "beta": 95.3}, "sites": [["Pt", "2i", 0, 0.2419, 0], ["Pt", "4o", 0.3251, 0.2457, 0.6586], ["Cu", "1d", 0.5, 0, 0], ["Cu", "2m", 0.173, 0, 0.3286], ["Cu", "2n", 0.1642, 0.5, 0.3365], ["In", "1e", 0.5, 0.5, 0]], "relaxed_in": "r²SCAN", "starting_structure": "a calculated one from the Alexandria database"}, "ground_state": {"method": "r²SCAN", "program": "dft", "energy_above_hull_meV_per_atom": 19, "magnetic_order": "none"}, "notes_on_the_results": {"notes": ["The free electrons' plasma energy is 6.12 eV (6.4 at 3° from a, 6.1 along b and 5.9 nearly perpendicular to the ab plane). The mean ε₁ first rises through zero at 5.19 eV, but with an ε₂ of 5.2 that is too damped to count as a plasmon. The mean ε has no plasmon up to 24 eV.", "The mean ε₂ of the transitions between bands is already over 1 at 0.3 eV, the lowest energy that is looked at, so no onset is given.", "At 633 nm, by axis, ε is −11 + 15i at 39° from a, −4.8 + 16i at 33° from c and −4.2 + 16i along b. Depending on the polarisation, the reflectance runs from 56 to 67%, a contrast of 11 points.", "The absorption of a small sphere of it in water has no strong, clear peak between 0.5 and 5 eV, but rises to 74 μm² per μm³ by 5 eV. The sphere's plasmon needs ε₁ near −3.5 and a small ε₂.", "From 5.65 eV to 6.51 eV, ε₁ is negative for one polarisation and positive for another, and that is the widest of several such stretches. But to count as hyperbolic it has to be larger in size than ε₂ in both, and no such range is 0.05 eV wide. Within that stretch it comes nearest at 6.04 eV, where ε is −0.38 + 5.4i along b and 1.2 + 5.4i at 36° from a."]}, "run_times": {"this_property": ["r²SCAN single point with independent-particle optics (12 atoms, 350 k-points, 175-point k-mesh for the optics, 195 bands, k·p interpolation between the k-points): 72 s on 16 vCPUs (AMD EPYC)."]}}